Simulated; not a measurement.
{"formula": "NpP2ClO8", "space_group": "C2/m", "property": "effective masses", "method": {"name": "r²SCAN without spin–orbit coupling or phonons, as the bare bands' conductivity masses, averaged over each edge's carriers at 300 K", "program": "The DFT code and BoltzTraP2 26.3.1"}, "notes": ["A carrier's mass is the harmonic mean over directions.", "The distance to the next band is the least at one k-point, among the states within 0.1 eV of the edge.", "The masses are averaged over magnetic domains.", "The moments are held in their order, which a real crystal may have lost at 300 K. Another order, even of nearly the same energy, can halve or double a heavy mass.", "Values are capped at 50 mₑ. A heavier mass is only rough, and the interpolation's noise can make it far too light.", "In reality an actinide's 5f bands are much changed by spin–orbit coupling and by correlation, which are left out, so the figures for any edge that is made of them are only a rough guide.", "The remaining notes are on the crystal's structure and ground state.", "A partly filled 5f shell has several states in r²SCAN, and a calculation can end in one that is up to 0.1 eV per atom above the lowest, with another gap and another ranking of the magnetic orders.", "The ground state's moments on neptunium are the spins alone, without the orbital moments that spin–orbit coupling brings. The real moments on neptunium, and their order, may be quite different, or they may vanish.", "r²SCAN puts the filled 5f levels of neptunium too high and the empty ones too low, so the real gap may be much wider than r²SCAN's, as it was by 1.5 to 2 eV in our tests of three dioxides.", "r²SCAN can choose the wrong magnetic order, or give one to a crystal that really has none."], "caution": "Some of these results are doubtful; see the notes after them.", "values": {"electron_mass_mₑ": 18, "electron_masses_by_direction_mₑ": {"along a": 8.1, "along b": 22, "normal to the ab plane": "over 50"}, "electron_density_of_states_mass_mₑ": 14, "effective_density_of_conduction_states_at_300_K_per_cm3": 1.4e+21, "distance_to_the_next_conduction_band_of_its_spin_eV": 0.04, "hole_mass_mₑ": 5.8, "hole_masses_by_direction_mₑ": {"at 7° from a": 3.9, "along b": 4.6, "at 7° from the normal to the ab plane": 27}, "hole_density_of_states_mass_mₑ": 6.8, "effective_density_of_valence_states_at_300_K_per_cm3": 4.4e+20, "distance_to_the_next_valence_band_of_its_spin_eV": 0.02}, "structure": {"cell": {"a": 9.463, "b": 5.674, "c": 7.773, "beta": 105.93}, "sites": [["Np", "2a", 0, 0, 0], ["P", "4i", 0.2926, 0, 0.7771], ["Cl", "2c", 0, 0, 0.5], ["O", "4i", 0.1832, 0, 0.8951], ["O", "4i", 0.2128, 0, 0.5787], ["O", "8j", 0.109, 0.2805, 0.1742]], "relaxed_in": "r²SCAN", "starting_structure": "a calculated one from the Alexandria database"}, "ground_state": {"method": "r²SCAN", "program": "dft", "energy_above_hull_meV_per_atom": 106, "magnetic_order": "antiferromagnetic"}, "notes_on_the_results": {"notes": ["Electrons: 8.10 mₑ along a, 21.8 along b and 820 normal to the ab plane, with a harmonic mean of 17.6. Their density-of-states mass, with all bands and valleys, is 14.5 mₑ. At the edge's own wavevector, the next band of its spin lies 0.06 eV higher. Among the states within 0.1 eV of the edge, that vertical distance falls to about 0.04 eV.", "The gap of these bands, 0.82 eV, is well under HSE06's, 1.92, so their edges may be other states than the real ones, or have other shapes.", "The magnetic cell is twice as large as the crystal's primitive cell. That folds the bands, so the next band can be the same one, brought from another wavevector.", "The remaining notes are on the crystal's structure and ground state.", "Relaxing the crystal in its magnetic order failed or led to another order, so its structure is not its own minimum."], "on_the_method": {"known_error": "We have no test on magnets or on bands as narrow as its electrons' and holes', whose masses depend strongly on the functional, and whose real carriers often hop as small polarons."}}, "run_times": {"this_property": ["r²SCAN single point with band energies, 6 runs (24 atoms, 96 k-points, spin-polarised): from 4.0 min (bands at 1 k-point) to 6.2 min (bands at 320 k-points) on 16 vCPUs (AMD EPYC), summing to 29 min.", "BoltzTraP2, band interpolation and Boltzmann transport (24 atoms, 12 bands, 357 irreducible k-points): 10 s on 4 vCPUs (Intel Xeon).", "Together these used 7.9 vCPU-hours."]}}